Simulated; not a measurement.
{"formula": "La2AgZn3Ge4", "space_group": "P-4m2", "property": "electric field gradients and quadrupole couplings", "method": {"name": "r²SCAN", "program": "dft", "known_error": "In our tests on 74 crystals, 83 quadrupole couplings of various elements lay typically 10% from the measured ones, and within 25% four times in five, though small ones can be far off."}, "notes": ["The gradients are for atoms at rest. Vzz is the tensor's principal value of largest size. A coupling is the size of eQVzz/h, for the isotope's tabulated quadrupole moment Q (Stone, IAEA, INDC(NDS)-0833, 2021). A site's number counts its element's sites in the structure's order."], "caution": "Some of these results are doubtful; see the notes after them.", "values": {"sites": {"La": {"Vzz_1e21_V_per_m2": 3.35, "asymmetry": 0.49, "Vzz_axis": "along c", "isotope": "139La", "quadrupole_coupling_size_MHz": 16.7, "highest_NQR_line_MHz": 3.48}, "Ag": {"Vzz_1e21_V_per_m2": -3.9, "asymmetry": 0.0}, "Zn1": {"Vzz_1e21_V_per_m2": -2.25, "asymmetry": 0.0, "isotope": "67Zn", "quadrupole_coupling_size_MHz": 6.63, "highest_NQR_line_MHz": 1.99}, "Zn2": {"Vzz_1e21_V_per_m2": -1.58, "asymmetry": 0.3, "isotope": "67Zn", "quadrupole_coupling_size_MHz": 4.67, "highest_NQR_line_MHz": 1.38}, "Ge1": {"Vzz_1e21_V_per_m2": -11.4, "asymmetry": 0.0, "isotope": "73Ge", "quadrupole_coupling_size_MHz": 54.2, "highest_NQR_line_MHz": 9.03}, "Ge2": {"Vzz_1e21_V_per_m2": -11.9, "asymmetry": 0.0, "isotope": "73Ge", "quadrupole_coupling_size_MHz": 56.5, "highest_NQR_line_MHz": 9.41}, "Ge3": {"Vzz_1e21_V_per_m2": -3.59, "asymmetry": 0.45, "isotope": "73Ge", "quadrupole_coupling_size_MHz": 17.0, "highest_NQR_line_MHz": 2.79}}}, "structure": {"cell": {"a": 4.412, "c": 10.34}, "sites": [["La", "2g", 0, 0.5, 0.2541], ["Ag", "1a", 0, 0, 0], ["Zn", "1b", 0.5, 0.5, 0], ["Zn", "2g", 0, 0.5, 0.6249], ["Ge", "1c", 0.5, 0.5, 0.5], ["Ge", "1d", 0, 0, 0.5], ["Ge", "2g", 0, 0.5, 0.8595]], "relaxed_in": "r²SCAN", "starting_structure": "a calculated one from the Alexandria database"}, "ground_state": {"method": "r²SCAN", "program": "dft", "energy_above_hull_meV_per_atom": 13, "magnetic_order": "none"}, "notes_on_the_results": {"notes": ["At Ag, Zn1, Zn2, Ge1, Ge2 and Ge3, a coarser mesh of k-points may change the gradient by up to a quarter, or by 0.04 × 10²¹ V/m² where it is small."]}, "run_times": {"this_property": ["r²SCAN single point with electric field gradients, 2 runs (10 atoms): 17 s (968 k-points) and 35 s (1,960 k-points) on 16 vCPUs (AMD EPYC)."]}}